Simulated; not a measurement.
{"material": "NbS on Si(110)", "family": "metallic compounds on silicon and germanium", "design": {"semiconductor": "Si", "face": "(110)", "contact": "NbS"}, "name": "NbS on Si(110)", "semiconductor": "Si", "semiconductor_face": "(110)", "contact": "NbS", "contact_structure": "relaxed from COD 1539266", "contact_space_group": "P6_3/mmc", "spin": "none, so any magnetic order is left out", "terminating_element": null, "segregated_element": null, "method": "Periodic cells of alternating semiconductor and contact, each with two interfaces and its own orientation of the contact, which takes the strain. The learned potential PET-MAD chose each cell's endings and arrangement. Our DFT code then relaxed all but the semiconductor's middle in r²SCAN (PAW, 480 eV). A barrier joins r²SCAN's Fermi level to the bulk's HSE06 band edges through the electrostatic potential in that middle, with spin–orbit coupling in the valence edge. It and the interface energy are means of the cell's two interfaces. The interface energy is against the bulk semiconductor and the strained contact, whose strain energy is the learned potential's, at the chemical potentials given, which are in the middle of any range that is left free, and against the pure element for any added atoms. That with no reservoir has each cell at the potentials that favour it least, of those that the two crystals allow. A relaxation has settled once its forces are under 0.12 eV/Å and the next step promises under 0.03 eV, or once they are under 0.35 eV/Å and two steps have gained under 0.03 eV.", "check_against_measurements": {"summary": "This method failed its comparison with measurements on such contacts. Against published barriers of 12 compound contacts on Si and Ge, half of them sputtered nitrides and most with one reading, it was 0.30 eV off (root mean square). The difference between two contacts was 0.36 eV off, which is worse than the 0.26 eV of predicting none, and had the right sign in only 7 of 18 pairs that differ by 0.2 eV or more. Three of the nitrides, including the worst miss, had an amorphous layer at the interface, which the calculation lacks, but it fails without them too. SiGe and interface energies are unchecked. So these values are this method's, and aren't known to be a real contact's.", "properties": {}}, "notes": ["every interface is clean and at 0 K; the search lets the outer 3 to 4 Å of each crystal mix, which for a reactive metal can take up most or all of the contact, as that may be only 11 Å thick", "the search is short and can miss the lowest arrangement, and the barriers have no image lowering or band bending", "the k-mesh is shifted to leave out the zone's centre, so states at a band's very edge aren't sampled; a negative barrier means that the Fermi level lies in the band, and its size is rough", "VASP supplied the band edges' small steps from the k-mesh to the true extrema, and the spin–orbit shift"], "caution": "Some of these results are doubtful; see the notes after them.", "electron_barrier_eV": 0.09, "hole_barrier_eV": 1.03, "hse06_band_gap_eV": 1.12, "interface_energy_J_per_m2": 0.83, "interface_energy_with_no_reservoir_J_per_m2": 1.86, "values_are": "means over the cells", "cells_without_a_result": 0, "barrier_standard_error_eV": 0.1, "barrier_standard_error_is": "from the 0.14 eV by which such a contact's cells usually scatter", "chemical_potentials_against_the_elements_eV": {"Si": 0.0, "Nb": -1.07, "S": -1.07}, "cells": [{"contact_face": "(0001)", "contact_strains_percent": [-2.8, -4.8], "area_angstrom2": 104.6, "formula": "Nb60S72Si130", "electron_barrier_eV": -0.0, "hole_barrier_eV": 1.12, "interface_energy_J_per_m2": 0.91, "k_mesh": [6, 2, 1], "largest_force_eV_per_angstrom": 0.117, "relaxation_settled": true, "thickest_mixed_layer_angstrom": 0.0, "contact_atoms": 132, "contact_atoms_over_3.6_angstrom_from_the_semiconductors": 108, "structure_from_the_learned_potential": {"lattice_angstrom": [[0.0, 5.44, 0.0], [-19.232, 0.0, 0.0], [2.128, -0.648, 44.483]], "species": ["Nb", "Nb", "Nb", "Nb", "Nb", "Nb", "Nb", "Nb", "Nb", "Nb", "Nb", "Nb", "S", "S", "S", "S", "S", "S", "S", "S", "S", "S", "S", "S", "Si", "Si", "Si", "Si", "Si", "Si", "Si", "Si", "Si", "Si", "Si", "Si", "Si", "Si", "Si", "Si", "Si", "Si", "Si", "Si", "Si", "Si", "Si", "Si", "Si", "Si", "Si", "Si", "Si", "Si", "Si", "Si", "Si", "Si", "Si", "Si", "Si", "Si", "Si", "Si", "Si", "Si", "Si", "Si", "Si", "Si", "Si", "Si", "Si", "Si", "Si", "Si", "Si", "Si", "Si", "Si", "Si", "Si", "Si", "Si", "Si", "Si", "Si", "Si", "Si", "Si", "Si", "Si", "Si", "Si", "Si", "Si", "Si", "Si", "Si", "Si", "Si", "Si", "Si", "Si", "Si", "Si", "Si", "Si", "Si", "Si", "Si", "Si", "Si", "Si", "Si", "Si", "Si", "Si", "Si", "Si", "Si", "Si", "Si", "Si", "Si", "Si", "Si", "Si", "Si", "Si", "Si", "Si", "Si", "Si", "Si", "Si", "Si", "Si", "Si", "Si", "Si", "Si", "Si", "Si", "Si", "Si", "Si", "Si", "Si", "Si", "Si", "Si", "Si", "Si", "S", "S", "S", "S", "S", "S", "S", "S", "S", "S", "S", "S", "Nb", "Nb", "Nb", "Nb", "Nb", "Nb", "Nb", "Nb", "Nb", "Nb", "Nb", "Nb", "S", "S", "S", "S", "S", "S", "S", "S", "S", "S", "S", "S", "Nb", "Nb", "Nb", "Nb", "Nb", "Nb", "Nb", "Nb", "Nb", "Nb", "Nb", "Nb", "S", "S", "S", "S", "S", "S", "S", "S", "S", "S", "S", "S", "Nb", "Nb", "Nb", "Nb", "Nb", "Nb", "Nb", "Nb", "Nb", "Nb", "Nb", "Nb", "S", "S", "S", "S", "S", "S", "S", "S", "S", "S", "S", "S", "Nb", "Nb", "Nb", "Nb", "Nb", "Nb", "Nb", "Nb", "Nb", "Nb", "Nb", "Nb", "S", "S", "S", "S", "S", "S", "S", "S", "S", "S", "S", "S"], "cartesian_positions_angstrom": [[-15.186, 3.595, -15.383], [-13.558, 1.146, -15.376], [-16.757, 1.077, -15.266], [-11.966, 3.588, -15.335], [-18.276, 3.593, -15.202], [-10.403, 1.106, -15.201], [-5.574, 3.573, -15.113], [-2.274, 3.577, -15.119], [-8.87, 3.59, -15.167], [-0.678, 1.134, -15.096], [-7.206, 1.184, -15.061], [-3.934, 1.202, -15.028], [-13.591, 4.652, -13.897], [-15.104, 1.875, -13.689], [-16.584, 4.621, -13.687], [-7.264, 4.622, -13.609], [-3.918, 4.622, -13.593], [-10.549, 4.629, -13.653], [-0.59, 4.612, -13.604], [-12.159, 1.915, -13.59], [-18.164, 1.881, -13.484], [-2.232, 1.878, -13.386], [-5.601, 1.882, -13.37], [-8.945, 1.887, -13.438], [-15.506, 4.002, -11.637], [-13.36, 2.856, -11.701], [-17.469, 2.72, -11.463], [-11.344, 4.081, -11.54], [-0.125, 4.071, -11.45], [-7.572, 4.093, -11.435], [-3.851, 4.09, -11.41], [-9.443, 2.739, -11.4], [-1.999, 2.729, -11.334], [-5.711, 2.745, -11.318], [-13.438, 1.391, -9.801], [-15.401, 0.026, -9.762], [-17.357, 1.321, -9.612], [-11.482, 0.06, -9.677], [-0.049, 0.007, -9.565], [-7.638, 0.015, -9.541], [-9.541, 1.348, -9.55], [-3.849, 5.448, -9.518], [-1.951, 1.334, -9.492], [-5.74, 1.343, -9.483], [-13.462, 2.708, -7.799], [-15.365, 4.108, -7.789], [-17.285, 2.726, -7.714], [-11.551, 4.1, -7.752], [-19.221, 4.061, -7.67], [-9.62, 2.747, -7.67], [-1.918, 2.729, -7.621], [-7.684, 4.071, -7.649], [-5.764, 2.732, -7.611], [-3.84, 4.064, -7.63], [-13.464, 1.381, -5.817], [-9.635, 1.361, -5.767], [-5.771, 1.344, -5.732], [-1.908, 1.343, -5.738], [-17.282, 1.364, -5.782], [-11.557, -0.003, -5.794], [-7.705, 0.014, -5.753], [-3.84, 0.011, -5.742], [0.024, 0.005, -5.765], [-15.369, -0.01, -5.808], [-11.539, 4.08, -3.846], [-7.693, 4.08, -3.846], [-3.846, 4.08, -3.846], [0.0, 4.08, -3.846], [-15.386, 4.08, -3.846], [-9.616, 2.72, -3.846], [-5.77, 2.72, -3.846], [-1.923, 2.72, -3.846], [-17.309, 2.72, -3.846], [-13.462, 2.72, -3.846], [-9.616, 1.36, -1.923], [-5.77, 1.36, -1.923], [-1.923, 1.36, -1.923], [-17.309, 1.36, -1.923], [-13.462, 1.36, -1.923], [-7.693, 0.0, -1.923], [-3.846, 0.0, -1.923], [-19.232, 0.0, -1.923], [-15.386, 0.0, -1.923], [-11.539, 0.0, -1.923], [-7.693, 4.08, 0.0], [-3.846, 4.08, 0.0], [0.0, 4.08, 0.0], [-15.386, 4.08, 0.0], [-11.539, 4.08, 0.0], [-5.77, 2.72, 0.0], [-1.923, 2.72, 0.0], [-17.309, 2.72, 0.0], [-13.462, 2.72, 0.0], [-9.616, 2.72, 0.0], [-5.77, 1.36, 1.923], [-1.923, 1.36, 1.923], [-17.309, 1.36, 1.923], [-13.462, 1.36, 1.923], [-9.616, 1.36, 1.923], [-3.846, 0.0, 1.923], [-19.232, 0.0, 1.923], [-15.386, 0.0, 1.923], [-11.539, 0.0, 1.923], [-7.693, 0.0, 1.923], [-3.846, 4.08, 3.846], [0.0, 4.08, 3.846], [-15.386, 4.08, 3.846], [-11.539, 4.08, 3.846], [-7.693, 4.08, 3.846], [-1.923, 2.72, 3.846], [-17.309, 2.72, 3.846], [-13.462, 2.72, 3.846], [-9.616, 2.72, 3.846], [-5.77, 2.72, 3.846], [-1.928, 1.349, 5.742], [-17.296, 1.346, 5.753], [-13.444, 1.361, 5.793], [-9.633, 1.368, 5.807], [-5.793, 1.354, 5.764], [0.002, 0.015, 5.734], [-15.367, -0.003, 5.768], [-11.538, -0.023, 5.818], [-7.719, -0.006, 5.782], [-3.86, 0.016, 5.738], [-19.237, 4.068, 7.613], [-3.851, 4.071, 7.622], [-1.928, 2.736, 7.629], [-17.318, 2.728, 7.649], [-15.382, 4.052, 7.674], [-5.779, 2.738, 7.667], [-7.716, 4.072, 7.714], [-13.451, 2.697, 7.752], [-11.541, 4.09, 7.802], [-9.637, 2.693, 7.784], [-0.029, 0.017, 9.486], [-3.818, 0.026, 9.493], [-1.92, 1.353, 9.517], [-15.46, 0.012, 9.554], [-17.363, 1.345, 9.542], [-5.72, 1.354, 9.561], [-7.643, 0.04, 9.61], [-13.518, 1.298, 9.678], [-9.6, 1.332, 9.756], [-11.56, 5.406, 9.803], [-0.051, 4.057, 11.325], [-3.764, 4.072, 11.336], [-15.551, 4.063, 11.409], [-1.911, 2.712, 11.408], [-17.423, 2.708, 11.435], [-5.638, 2.731, 11.444], [-7.527, 4.083, 11.463], [-13.65, 2.717, 11.54], [-9.487, 2.796, 11.624], [-11.63, 3.946, 11.708], [-16.055, 4.905, 13.455], [-0.164, 4.913, 13.385], [-3.534, 4.916, 13.398], [-6.838, 4.909, 13.493], [-12.853, 4.879, 13.614], [-5.178, 2.18, 13.602], [-14.456, 2.162, 13.658], [-17.739, 2.172, 13.612], [-1.851, 2.17, 13.596], [-8.42, 2.169, 13.683], [-9.906, 4.911, 13.706], [-11.418, 2.136, 13.896], [-1.835, 0.162, 15.04], [-17.797, 0.183, 15.076], [-5.092, 0.23, 15.104], [-3.498, 3.209, 15.121], [-0.197, 3.214, 15.116], [-16.134, 3.194, 15.174], [-6.728, 3.191, 15.201], [-14.602, 0.258, 15.215], [-8.245, 0.284, 15.271], [-13.041, 3.193, 15.344], [-9.817, 3.181, 15.387], [-11.444, 0.214, 15.392], [-3.429, 1.228, 16.88], [-1.832, 3.952, 16.946], [-6.608, 1.264, 17.018], [-5.039, 3.973, 17.002], [-9.819, 1.244, 17.136], [-8.203, 3.988, 17.145], [-13.064, 1.249, 17.113], [-11.445, 3.952, 17.21], [-16.251, 1.239, 16.958], [-14.668, 3.981, 17.114], [-0.22, 1.217, 16.86], [-17.843, 3.954, 16.977], [-4.986, 0.394, 18.705], [-3.412, 3.009, 18.684], [-8.164, 0.413, 18.804], [-6.575, 3.044, 18.777], [-11.446, 0.412, 18.84], [-9.796, 3.047, 18.848], [-14.703, 0.408, 18.783], [-13.092, 3.039, 18.841], [-17.882, 0.387, 18.678], [-16.296, 3.02, 18.747], [-1.82, 0.387, 18.649], [-0.24, 2.999, 18.671], [-3.392, 4.88, 20.466], [-1.824, 2.155, 20.467], [-6.556, 4.907, 20.515], [-4.966, 2.168, 20.503], [-9.797, 4.929, 20.544], [-8.167, 2.2, 20.553], [-13.08, 4.924, 20.539], [-11.44, 2.209, 20.561], [-16.318, 4.894, 20.492], [-14.712, 2.189, 20.54], [-0.25, 4.878, 20.45], [-17.91, 2.16, 20.481], [-4.966, 0.357, 22.255], [-3.39, 3.073, 22.253], [-8.155, 0.358, 22.252], [-6.542, 3.078, 22.254], [-11.436, 0.354, 22.248], [-9.794, 3.072, 22.25], [-14.718, 0.35, 22.244], [-13.081, 3.068, 22.245], [-17.909, 0.353, 22.237], [-16.335, 3.066, 22.24], [-1.823, 0.355, 22.246], [-0.257, 3.07, 22.239], [-3.393, 1.266, 24.046], [-1.821, 3.99, 24.025], [-6.556, 1.249, 24.006], [-4.967, 3.985, 24.013], [-9.792, 1.217, 23.957], [-8.164, 3.954, 23.953], [-13.076, 1.211, 23.951], [-11.436, 3.932, 23.93], [-16.319, 1.235, 23.98], [-14.708, 3.943, 23.938], [-0.252, 1.264, 24.029], [-17.911, 3.977, 23.988], [-4.992, 0.313, 25.818], [-3.406, 3.152, 25.82], [-8.171, 0.291, 25.714], [-6.583, 3.134, 25.745], [-11.426, 0.283, 25.654], [-9.786, 3.112, 25.65], [-14.708, 0.285, 25.69], [-13.082, 3.104, 25.641], [-17.89, 0.308, 25.787], [-16.302, 3.108, 25.71], [-1.823, 0.314, 25.844], [-0.233, 3.142, 25.806], [-3.422, 4.928, 27.641], [-1.813, 2.193, 27.545], [-6.623, 4.905, 27.546], [-5.034, 2.191, 27.516], [-9.811, 4.891, 27.389], [-8.209, 2.161, 27.378], [-13.057, 4.896, 27.361], [-11.431, 2.186, 27.279], [-16.269, 4.88, 27.479], [-14.676, 2.155, 27.342], [-0.214, 4.917, 27.619], [-17.84, 2.172, 27.486]]}, "structure_relaxed_in_r2scan": {"lattice_angstrom": [[0.0, 5.44, 0.0], [-19.232, 0.0, 0.0], [1.98, -0.498, 44.187]], "species": ["Nb", "Nb", "Nb", "Nb", "Nb", "Nb", "Nb", "Nb", "Nb", "Nb", "Nb", "Nb", "S", "S", "S", "S", "S", "S", "S", "S", "S", "S", "S", "S", "Si", "Si", "Si", "Si", "Si", "Si", "Si", "Si", "Si", "Si", "Si", "Si", "Si", "Si", "Si", "Si", "Si", "Si", "Si", "Si", "Si", "Si", "Si", "Si", "Si", "Si", "Si", "Si", "Si", "Si", "Si", "Si", "Si", "Si", "Si", "Si", "Si", "Si", "Si", "Si", "Si", "Si", "Si", "Si", "Si", "Si", "Si", "Si", "Si", "Si", "Si", "Si", "Si", "Si", "Si", "Si", "Si", "Si", "Si", "Si", "Si", "Si", "Si", "Si", "Si", "Si", "Si", "Si", "Si", "Si", "Si", "Si", "Si", "Si", "Si", "Si", "Si", "Si", "Si", "Si", "Si", "Si", "Si", "Si", "Si", "Si", "Si", "Si", "Si", "Si", "Si", "Si", "Si", "Si", "Si", "Si", "Si", "Si", "Si", "Si", "Si", "Si", "Si", "Si", "Si", "Si", "Si", "Si", "Si", "Si", "Si", "Si", "Si", "Si", "Si", "Si", "Si", "Si", "Si", "Si", "Si", "Si", "Si", "Si", "Si", "Si", "Si", "Si", "Si", "Si", "S", "S", "S", "S", "S", "S", "S", "S", "S", "S", "S", "S", "Nb", "Nb", "Nb", "Nb", "Nb", "Nb", "Nb", "Nb", "Nb", "Nb", "Nb", "Nb", "S", "S", "S", "S", "S", "S", "S", "S", "S", "S", "S", "S", "Nb", "Nb", "Nb", "Nb", "Nb", "Nb", "Nb", "Nb", "Nb", "Nb", "Nb", "Nb", "S", "S", "S", "S", "S", "S", "S", "S", "S", "S", "S", "S", "Nb", "Nb", "Nb", "Nb", "Nb", "Nb", "Nb", "Nb", "Nb", "Nb", "Nb", "Nb", "S", "S", "S", "S", "S", "S", "S", "S", "S", "S", "S", "S", "Nb", "Nb", "Nb", "Nb", "Nb", "Nb", "Nb", "Nb", "Nb", "Nb", "Nb", "Nb", "S", "S", "S", "S", "S", "S", "S", "S", "S", "S", "S", "S"], "cartesian_positions_angstrom": [[-15.031, 3.491, -15.309], [-13.471, 1.042, -15.325], [-16.648, 1.019, -15.225], [-11.915, 3.486, -15.314], [-18.133, 3.47, -15.148], [-10.289, 1.028, -15.226], [-5.488, 3.458, -15.087], [-2.21, 3.46, -15.087], [-8.806, 3.466, -15.149], [-0.58, 1.1, -15.073], [-7.122, 1.108, -15.069], [-3.851, 1.146, -15.022], [-13.469, 4.526, -13.812], [-14.945, 1.784, -13.572], [-16.482, 4.546, -13.631], [-7.193, 4.526, -13.609], [-3.85, 4.538, -13.574], [-10.458, 4.545, -13.637], [-0.509, 4.525, -13.606], [-11.993, 1.782, -13.574], [-18.069, 1.764, -13.393], [-2.166, 1.774, -13.329], [-5.534, 1.774, -13.327], [-8.868, 1.762, -13.391], [-15.545, 4.037, -11.541], [-13.48, 2.864, -11.77], [-17.45, 2.718, -11.412], [-11.393, 4.018, -11.55], [-0.117, 4.04, -11.443], [-7.578, 4.036, -11.446], [-3.847, 4.044, -11.399], [-9.479, 2.711, -11.41], [-1.982, 2.694, -11.318], [-5.71, 2.692, -11.316], [-13.462, 1.418, -9.837], [-15.415, 0.054, -9.723], [-17.361, 1.331, -9.572], [-11.517, 0.047, -9.727], [-0.035, -0.01, -9.573], [-7.65, -0.01, -9.576], [-9.564, 1.32, -9.569], [-3.841, 5.427, -9.533], [-1.939, 1.31, -9.484], [-5.744, 1.307, -9.483], [-13.452, 2.689, -7.815], [-15.352, 4.095, -7.789], [-17.283, 2.734, -7.694], [-11.551, 4.093, -7.788], [-19.221, 4.051, -7.675], [-9.624, 2.728, -7.692], [-1.911, 2.713, -7.62], [-7.69, 4.052, -7.674], [-5.767, 2.712, -7.62], [-3.839, 4.039, -7.647], [-13.46, 1.383, -5.82], [-9.638, 1.358, -5.774], [-5.773, 1.334, -5.734], [-1.904, 1.334, -5.734], [-17.274, 1.363, -5.775], [-11.556, -0.018, -5.809], [-7.708, -0.0, -5.766], [-3.838, -0.004, -5.753], [0.032, -0.002, -5.767], [-15.361, -0.022, -5.809], [-11.539, 4.08, -3.846], [-7.693, 4.08, -3.846], [-3.846, 4.08, -3.846], [0.0, 4.08, -3.846], [-15.386, 4.08, -3.846], [-9.616, 2.72, -3.846], [-5.77, 2.72, -3.846], [-1.923, 2.72, -3.846], [-17.309, 2.72, -3.846], [-13.462, 2.72, -3.846], [-9.616, 1.36, -1.923], [-5.77, 1.36, -1.923], [-1.923, 1.36, -1.923], [-17.309, 1.36, -1.923], [-13.462, 1.36, -1.923], [-7.693, 0.0, -1.923], [-3.846, 0.0, -1.923], [-19.232, 0.0, -1.923], [-15.386, 0.0, -1.923], [-11.539, 0.0, -1.923], [-7.693, 4.08, 0.0], [-3.846, 4.08, 0.0], [0.0, 4.08, 0.0], [-15.386, 4.08, 0.0], [-11.539, 4.08, 0.0], [-5.77, 2.72, 0.0], [-1.923, 2.72, 0.0], [-17.309, 2.72, 0.0], [-13.462, 2.72, 0.0], [-9.616, 2.72, 0.0], [-5.77, 1.36, 1.923], [-1.923, 1.36, 1.923], [-17.309, 1.36, 1.923], [-13.462, 1.36, 1.923], [-9.616, 1.36, 1.923], [-3.846, 0.0, 1.923], [-19.232, 0.0, 1.923], [-15.386, 0.0, 1.923], [-11.539, 0.0, 1.923], [-7.693, 0.0, 1.923], [-3.846, 4.08, 3.846], [0.0, 4.08, 3.846], [-15.386, 4.08, 3.846], [-11.539, 4.08, 3.846], [-7.693, 4.08, 3.846], [-1.923, 2.72, 3.846], [-17.309, 2.72, 3.846], [-13.462, 2.72, 3.846], [-9.616, 2.72, 3.846], [-5.77, 2.72, 3.846], [-1.924, 1.355, 5.748], [-17.286, 1.351, 5.76], [-13.435, 1.368, 5.8], [-9.633, 1.375, 5.804], [-5.795, 1.353, 5.762], [0.01, 0.019, 5.734], [-15.355, -0.004, 5.773], [-11.532, -0.031, 5.819], [-7.722, -0.009, 5.774], [-3.859, 0.019, 5.734], [-19.226, 4.074, 7.617], [-3.849, 4.077, 7.618], [-1.922, 2.747, 7.64], [-17.302, 2.733, 7.667], [-15.368, 4.059, 7.689], [-5.768, 2.734, 7.668], [-7.701, 4.058, 7.694], [-13.441, 2.695, 7.775], [-11.537, 4.093, 7.81], [-9.632, 2.696, 7.78], [-0.01, 0.041, 9.478], [-3.815, 0.04, 9.481], [-1.912, 1.36, 9.529], [-15.418, 0.031, 9.564], [-17.335, 1.357, 9.572], [-5.721, 1.359, 9.571], [-7.631, 0.023, 9.57], [-13.467, 1.309, 9.72], [-9.576, 1.305, 9.718], [-11.523, 5.373, 9.824], [-0.038, 4.096, 11.313], [-3.765, 4.097, 11.318], [-15.503, 4.078, 11.406], [-1.902, 2.743, 11.394], [-17.402, 2.75, 11.439], [-5.63, 2.748, 11.439], [-7.527, 4.074, 11.411], [-13.587, 2.771, 11.546], [-9.434, 2.757, 11.536], [-11.502, 3.928, 11.756], [-16.097, 5.009, 13.397], [-0.2, 5.0, 13.331], [-3.569, 5.001, 13.335], [-6.895, 5.009, 13.399], [-12.967, 4.986, 13.58], [-5.223, 2.25, 13.6], [-14.506, 2.228, 13.635], [-17.772, 2.249, 13.602], [-1.884, 2.238, 13.568], [-8.479, 2.226, 13.627], [-10.014, 4.986, 13.581], [-11.492, 2.24, 13.807], [-1.88, 0.192, 15.022], [-17.842, 0.23, 15.068], [-5.15, 0.241, 15.078], [-3.522, 3.309, 15.083], [-0.243, 3.31, 15.082], [-16.156, 3.299, 15.145], [-6.83, 3.295, 15.146], [-14.675, 0.307, 15.229], [-8.311, 0.318, 15.229], [-13.045, 3.278, 15.312], [-9.929, 3.272, 15.307], [-11.491, 0.288, 15.33], [-3.484, 1.272, 16.735], [-1.878, 4.003, 16.909], [-6.677, 1.312, 16.865], [-5.101, 4.012, 16.927], [-9.871, 1.321, 17.006], [-8.271, 4.046, 17.052], [-13.113, 1.319, 17.003], [-11.49, 4.03, 17.114], [-16.311, 1.308, 16.854], [-14.712, 4.043, 17.053], [-0.272, 1.27, 16.731], [-17.887, 4.01, 16.928], [-5.062, 0.495, 18.625], [-3.48, 2.991, 18.579], [-8.254, 0.477, 18.723], [-6.649, 3.058, 18.664], [-11.486, 0.47, 18.749], [-9.86, 3.112, 18.733], [-14.732, 0.486, 18.718], [-13.118, 3.105, 18.733], [-17.923, 0.504, 18.62], [-16.331, 3.043, 18.661], [-1.881, 0.504, 18.58], [-0.276, 2.982, 18.577], [-3.449, 4.938, 20.296], [-1.875, 2.229, 20.355], [-6.619, 4.963, 20.362], [-5.028, 2.231, 20.376], [-9.859, 4.983, 20.405], [-8.236, 2.261, 20.429], [-13.122, 4.984, 20.4], [-11.49, 2.261, 20.419], [-16.362, 4.961, 20.353], [-14.744, 2.262, 20.428], [-0.302, 4.938, 20.288], [-17.953, 2.232, 20.375], [-5.008, 0.422, 22.096], [-3.458, 3.128, 22.096], [-8.224, 0.42, 22.097], [-6.593, 3.127, 22.095], [-11.49, 0.419, 22.095], [-9.888, 3.129, 22.095], [-14.756, 0.418, 22.094], [-13.092, 3.128, 22.095], [-17.971, 0.418, 22.096], [-16.387, 3.128, 22.095], [-1.873, 0.42, 22.096], [-0.29, 3.129, 22.095], [-3.446, 1.33, 23.908], [-1.872, 4.04, 23.831], [-6.618, 1.306, 23.843], [-5.028, 4.036, 23.81], [-9.858, 1.284, 23.795], [-8.238, 4.006, 23.757], [-13.121, 1.285, 23.79], [-11.491, 4.006, 23.766], [-16.361, 1.306, 23.836], [-14.743, 4.007, 23.756], [-0.298, 1.331, 23.901], [-17.951, 4.037, 23.81], [-5.057, 0.32, 25.57], [-3.475, 3.293, 25.611], [-8.248, 0.338, 25.471], [-6.653, 3.23, 25.527], [-11.493, 0.354, 25.441], [-9.866, 3.166, 25.456], [-14.726, 0.347, 25.468], [-13.119, 3.16, 25.457], [-17.919, 0.329, 25.567], [-16.329, 3.218, 25.525], [-1.867, 0.32, 25.612], [-0.267, 3.285, 25.61], [-3.478, 5.002, 27.461], [-1.872, 2.269, 27.274], [-6.671, 4.961, 27.339], [-5.096, 2.26, 27.256], [-9.868, 4.949, 27.19], [-8.27, 2.226, 27.133], [-13.11, 4.948, 27.188], [-11.491, 2.237, 27.074], [-16.304, 4.96, 27.331], [-14.709, 2.224, 27.135], [-0.264, 5.001, 27.459], [-17.88, 2.26, 27.258]]}}, {"contact_face": "(0001)", "contact_strains_percent": [-2.8, -4.8], "area_angstrom2": 104.6, "formula": "Nb48S61Si142", "electron_barrier_eV": 0.17, "hole_barrier_eV": 0.94, "interface_energy_J_per_m2": 0.75, "k_mesh": [4, 2, 1], "largest_force_eV_per_angstrom": 0.061, "relaxation_settled": true, "thickest_mixed_layer_angstrom": 0.6, "contact_atoms": 109, "contact_atoms_over_3.6_angstrom_from_the_semiconductors": 90, "structure_from_the_learned_potential": {"lattice_angstrom": [[-7.693, 5.44, 0.0], [-3.846, -10.879, 0.0], [-5.347, -1.771, 44.089]], "species": ["Nb", "Nb", "Nb", "Nb", "Nb", "Nb", "Nb", "Nb", "Nb", "Nb", "Nb", "Nb", "S", "S", "S", "S", "S", "S", "S", "S", "S", "S", "S", "S", "Si", "Si", "Si", "Si", "Si", "Si", "Si", "Si", "Si", "Si", "Si", "Si", "Si", "Si", "Si", "Si", "Si", "Si", "Si", "Si", "Si", "Si", "Si", "Si", "Si", "Si", "Si", "Si", "Si", "Si", "Si", "Si", "Si", "Si", "Si", "Si", "Si", "Si", "Si", "Si", "Si", "Si", "Si", "Si", "Si", "Si", "Si", "Si", "Si", "Si", "Si", "Si", "Si", "Si", "Si", "Si", "Si", "Si", "Si", "Si", "Si", "Si", "Si", "Si", "Si", "Si", "Si", "Si", "Si", "Si", "Si", "Si", "Si", "Si", "Si", "Si", "Si", "Si", "Si", "Si", "Si", "Si", "Si", "Si", "Si", "Si", "Si", "Si", "Si", "Si", "Si", "Si", "Si", "Si", "Si", "Si", "Si", "Si", "Si", "Si", "Si", "Si", "Si", "Si", "Si", "Si", "Si", "Si", "Si", "Si", "Si", "Si", "Si", "Si", "Si", "Si", "Si", "Si", "Si", "Si", "Si", "Si", "Si", "Si", "Si", "Si", "Si", "Si", "Si", "Si", "Si", "Si", "Si", "Si", "Si", "Si", "S", "Si", "Si", "Si", "Si", "Si", "Si", "S", "S", "S", "S", "S", "S", "S", "S", "S", "S", "S", "S", "Nb", "Nb", "Nb", "Nb", "Nb", "Nb", "Nb", "Nb", "Nb", "Nb", "Nb", "Nb", "S", "S", "S", "S", "S", "S", "S", "S", "S", "S", "S", "S", "Nb", "Nb", "Nb", "Nb", "Nb", "Nb", "Nb", "Nb", "Nb", "Nb", "Nb", "Nb", "S", "S", "S", "S", "S", "S", "S", "S", "S", "S", "S", "S", "Nb", "Nb", "Nb", "Nb", "Nb", "Nb", "Nb", "Nb", "Nb", "Nb", "Nb", "Nb", "S", "S", "S", "S", "S", "S", "S", "S", "S", "S", "S", "S"], "cartesian_positions_angstrom": [[-2.401, -0.36, -16.762], [-6.108, -7.587, -16.694], [-5.398, -1.592, -16.683], [-11.018, -4.227, -16.678], [-5.147, 1.793, -16.662], [-3.135, -6.458, -16.611], [-8.275, -2.858, -16.618], [-5.729, -4.669, -16.603], [-7.89, 0.353, -16.577], [-2.75, -3.273, -16.578], [-8.599, -5.973, -16.552], [-7.607, 3.509, -16.513], [-5.347, -9.447, -15.339], [-4.256, -0.02, -15.283], [-10.107, -2.693, -15.025], [-7.162, -1.374, -15.031], [-4.617, -3.169, -15.015], [-7.846, -7.687, -14.998], [-4.958, -6.322, -14.988], [-2.041, -5.004, -14.972], [-7.533, -4.473, -14.949], [-1.751, -1.805, -14.919], [-6.803, 1.756, -14.886], [-10.483, -5.802, -14.896], [-1.819, 1.261, -13.174], [-3.91, 0.128, -13.127], [-11.273, -5.18, -12.833], [-6.018, 1.102, -12.819], [-1.935, -5.201, -12.708], [-7.663, -4.297, -12.692], [-9.829, -3.499, -11.855], [-7.468, -0.563, -11.843], [-5.621, -7.835, -11.695], [-3.972, -1.674, -11.676], [-3.421, -6.804, -11.653], [-6.177, -2.694, -11.649], [-1.982, -2.991, -11.606], [-7.613, -6.516, -11.608], [-5.69, 2.889, -11.404], [-7.761, 3.929, -11.402], [-5.772, -9.43, -9.766], [-3.823, -0.069, -9.761], [-5.8, -4.034, -9.662], [-3.796, -5.47, -9.664], [-9.65, -4.228, -9.611], [-7.642, 0.163, -9.601], [-5.659, 1.43, -9.547], [-0.094, -0.054, -9.548], [-7.664, -5.464, -9.515], [-1.934, -4.041, -9.512], [-9.62, -2.715, -7.782], [-7.675, -1.356, -7.78], [-5.773, -8.196, -7.726], [-3.83, -1.309, -7.724], [-5.735, -2.696, -7.722], [-3.866, -6.813, -7.726], [-5.739, 2.749, -7.621], [-7.711, 4.064, -7.622], [-1.947, -2.694, -7.616], [-7.657, -6.813, -7.618], [-5.751, -4.058, -5.784], [-5.778, 1.346, -5.748], [-1.933, -4.105, -5.748], [-5.763, -9.522, -5.776], [-9.603, -4.049, -5.804], [-3.846, 0.01, -5.772], [-7.676, -5.409, -5.746], [0.014, 0.02, -5.745], [-3.856, -5.458, -5.783], [-7.699, -0.026, -5.801], [-3.846, -1.36, -3.846], [-7.693, -6.8, -3.846], [-7.693, 4.08, -3.846], [-3.846, -6.8, -3.846], [-7.693, -1.36, -3.846], [-5.77, -8.159, -3.846], [-5.77, -2.72, -3.846], [-9.616, -2.72, -3.846], [-1.923, -2.72, -3.846], [-5.77, 2.72, -3.846], [-5.77, -9.519, -1.923], [-5.77, -4.08, -1.923], [-9.616, -4.08, -1.923], [-1.923, -4.08, -1.923], [-5.77, 1.36, -1.923], [-3.846, -5.44, -1.923], [-3.846, 0.0, -1.923], [-7.693, 0.0, -1.923], [0.0, 0.0, -1.923], [-7.693, -5.44, -1.923], [-3.846, -6.8, 0.0], [-3.846, -1.36, 0.0], [-7.693, -1.36, 0.0], [-7.693, 4.08, 0.0], [-7.693, -6.8, 0.0], [-1.923, -2.72, 0.0], [-5.77, -8.159, 0.0], [-5.77, 2.72, 0.0], [-9.616, -2.72, 0.0], [-5.77, -2.72, 0.0], [-1.923, -4.08, 1.923], [-5.77, -9.519, 1.923], [-5.77, 1.36, 1.923], [-9.616, -4.08, 1.923], [-5.77, -4.08, 1.923], [0.0, 0.0, 1.923], [-3.846, -5.44, 1.923], [-7.693, -5.44, 1.923], [-7.693, 0.0, 1.923], [-3.846, 0.0, 1.923], [-7.693, 4.08, 3.846], [-3.846, -6.8, 3.846], [-7.693, -6.8, 3.846], [-7.693, -1.36, 3.846], [-3.846, -1.36, 3.846], [-9.616, -2.72, 3.846], [-1.923, -2.72, 3.846], [-5.77, -2.72, 3.846], [-5.77, 2.72, 3.846], [-5.77, -8.159, 3.846], [-9.635, -4.082, 5.766], [-1.917, -4.08, 5.796], [-5.772, -4.074, 5.776], [-5.768, 1.341, 5.748], [-5.769, -9.511, 5.779], [-7.693, -0.011, 5.789], [-0.016, -0.012, 5.777], [-3.832, -0.012, 5.785], [-7.706, -5.419, 5.722], [-3.848, -5.43, 5.773], [-7.721, -6.779, 7.611], [-9.625, -2.7, 7.674], [-5.79, -8.11, 7.685], [-3.827, -1.397, 7.708], [-5.797, 2.701, 7.655], [-7.717, 4.066, 7.71], [-3.837, -6.781, 7.701], [-5.757, -2.72, 7.714], [-7.698, -1.374, 7.726], [-1.913, -2.786, 7.784], [-7.679, -5.342, 9.456], [-3.883, -10.768, 9.552], [-5.844, 1.262, 9.529], [-1.996, 1.395, 9.596], [-3.867, -0.028, 9.618], [-9.639, -3.995, 9.622], [-5.688, -4.074, 9.644], [-3.841, -5.518, 9.699], [-7.702, -0.177, 9.77], [-1.876, -4.087, 9.815], [-5.924, 2.894, 11.18], [-7.776, -6.844, 11.194], [-7.566, 4.44, 11.583], [-6.058, -8.352, 11.657], [-3.77, -1.227, 11.674], [-4.079, -6.886, 11.683], [-1.766, -2.464, 11.697], [-7.579, -1.744, 11.71], [-9.772, -2.805, 11.717], [-5.456, -2.98, 11.751], [-7.93, -5.41, 12.772], [-10.006, -4.854, 12.922], [-3.634, 0.844, 12.972], [-4.186, -4.885, 12.988], [-5.859, 1.633, 13.062], [-7.526, -0.003, 13.23], [-1.882, -4.207, 13.253], [-6.367, 2.698, 15.062], [-1.323, -0.862, 15.129], [-9.687, -1.747, 15.161], [-4.564, -5.335, 15.178], [-7.098, -3.545, 15.177], [-10.002, -4.907, 15.224], [-3.783, 0.927, 15.239], [-4.211, -2.21, 15.28], [-4.865, -8.562, 15.31], [-6.871, -0.43, 15.348], [-7.403, -6.774, 15.419], [-1.689, -3.985, 15.451], [-7.232, 4.38, 16.756], [-10.668, -3.196, 16.84], [-4.885, -0.488, 16.849], [-8.141, -4.955, 16.852], [-4.737, 2.505, 16.846], [-5.339, -3.762, 16.84], [-7.377, 1.411, 16.877], [-2.837, -5.663, 16.863], [-7.964, -2.042, 16.859], [-5.483, -6.808, 16.883], [-2.066, 0.687, 16.868], [-2.368, -2.166, 16.89], [-4.064, -10.23, 18.648], [-6.642, -8.387, 18.625], [-3.15, -0.663, 18.739], [-3.453, -3.842, 18.642], [-3.765, -7.042, 18.734], [-9.216, -6.589, 18.63], [-5.693, 1.133, 18.73], [-6.03, -2.033, 18.64], [-6.341, -5.206, 18.71], [-8.249, 2.969, 18.709], [-8.582, -0.208, 18.604], [-8.909, -3.409, 18.737], [-2.023, 0.89, 20.384], [-4.58, 2.693, 20.39], [-5.02, -0.6, 20.416], [-5.235, -3.644, 20.38], [-5.642, -6.956, 20.404], [-7.132, 4.5, 20.394], [-7.57, 1.214, 20.41], [-7.81, -1.826, 20.38], [-8.205, -5.146, 20.404], [-2.437, -2.41, 20.405], [-2.655, -5.457, 20.385], [-10.761, -3.33, 20.413], [-1.326, -0.847, 22.126], [-3.893, 0.962, 22.131], [-4.225, -2.208, 22.153], [-4.526, -5.393, 22.118], [-4.852, -8.561, 22.163], [-6.452, 2.764, 22.139], [-6.794, -0.399, 22.178], [-7.103, -3.574, 22.127], [-7.413, -6.758, 22.162], [-1.652, -4.026, 22.166], [-9.66, -1.756, 22.143], [-9.973, -4.936, 22.169], [-2.067, 0.834, 23.907], [-4.626, 2.644, 23.929], [-4.958, -0.537, 23.912], [-5.25, -3.722, 23.886], [-5.592, -6.888, 23.916], [-7.188, 4.467, 23.903], [-7.532, 1.269, 23.931], [-7.83, -1.902, 23.911], [-8.151, -5.106, 23.911], [-2.419, -2.347, 23.892], [-2.7, -5.51, 23.921], [-10.732, -3.274, 23.912], [-4.106, -10.21, 25.604], [-6.646, -8.369, 25.636], [-3.118, -0.667, 25.598], [-3.455, -3.827, 25.615], [-3.765, -7.025, 25.622], [-9.223, -6.568, 25.633], [-5.701, 1.148, 25.647], [-5.963, -2.076, 25.602], [-6.308, -5.209, 25.616], [-8.303, 2.998, 25.584], [-8.57, -0.233, 25.669], [-8.895, -3.454, 25.59]]}, "structure_relaxed_in_r2scan": {"lattice_angstrom": [[-7.693, 5.44, 0.0], [-3.846, -10.879, 0.0], [-5.382, -1.776, 43.981]], "species": ["Nb", "Nb", "Nb", "Nb", "Nb", "Nb", "Nb", "Nb", "Nb", "Nb", "Nb", "Nb", "S", "S", "S", "S", "S", "S", "S", "S", "S", "S", "S", "S", "Si", "Si", "Si", "Si", "Si", "Si", "Si", "Si", "Si", "Si", "Si", "Si", "Si", "Si", "Si", "Si", "Si", "Si", "Si", "Si", "Si", "Si", "Si", "Si", "Si", "Si", "Si", "Si", "Si", "Si", "Si", "Si", "Si", "Si", "Si", "Si", "Si", "Si", "Si", "Si", "Si", "Si", "Si", "Si", "Si", "Si", "Si", "Si", "Si", "Si", "Si", "Si", "Si", "Si", "Si", "Si", "Si", "Si", "Si", "Si", "Si", "Si", "Si", "Si", "Si", "Si", "Si", "Si", "Si", "Si", "Si", "Si", "Si", "Si", "Si", "Si", "Si", "Si", "Si", "Si", "Si", "Si", "Si", "Si", "Si", "Si", "Si", "Si", "Si", "Si", "Si", "Si", "Si", "Si", "Si", "Si", "Si", "Si", "Si", "Si", "Si", "Si", "Si", "Si", "Si", "Si", "Si", "Si", "Si", "Si", "Si", "Si", "Si", "Si", "Si", "Si", "Si", "Si", "Si", "Si", "Si", "Si", "Si", "Si", "Si", "Si", "Si", "Si", "Si", "Si", "Si", "Si", "Si", "Si", "Si", "Si", "S", "Si", "Si", "Si", "Si", "Si", "Si", "S", "S", "S", "S", "S", "S", "S", "S", "S", "S", "S", "S", "Nb", "Nb", "Nb", "Nb", "Nb", "Nb", "Nb", "Nb", "Nb", "Nb", "Nb", "Nb", "S", "S", "S", "S", "S", "S", "S", "S", "S", "S", "S", "S", "Nb", "Nb", "Nb", "Nb", "Nb", "Nb", "Nb", "Nb", "Nb", "Nb", "Nb", "Nb", "S", "S", "S", "S", "S", "S", "S", "S", "S", "S", "S", "S", "Nb", "Nb", "Nb", "Nb", "Nb", "Nb", "Nb", "Nb", "Nb", "Nb", "Nb", "Nb", "S", "S", "S", "S", "S", "S", "S", "S", "S", "S", "S", "S"], "cartesian_positions_angstrom": [[-2.202, -0.282, -16.778], [-6.136, -7.57, -16.654], [-5.497, -1.746, -16.666], [-11.042, -4.411, -16.674], [-5.076, 2.006, -16.666], [-3.07, -6.33, -16.65], [-8.186, -2.773, -16.631], [-5.648, -4.617, -16.6], [-7.958, 0.217, -16.575], [-2.797, -3.344, -16.581], [-8.53, -6.021, -16.558], [-7.565, 3.567, -16.54], [-5.299, -9.421, -15.303], [-4.236, -0.014, -15.434], [-10.096, -2.706, -15.135], [-7.162, -1.379, -14.937], [-4.59, -3.17, -14.933], [-7.797, -7.676, -14.897], [-4.906, -6.312, -15.001], [-2.033, -5.004, -14.91], [-7.51, -4.471, -14.966], [-1.721, -1.814, -14.969], [-6.798, 1.725, -14.966], [-10.433, -5.855, -14.81], [-1.874, 1.241, -13.16], [-3.944, 0.087, -13.26], [-11.318, -5.188, -12.834], [-6.033, 1.094, -12.897], [-1.945, -5.211, -12.687], [-7.684, -4.298, -12.726], [-9.857, -3.518, -11.87], [-7.471, -0.559, -11.857], [-5.655, -7.861, -11.673], [-3.992, -1.656, -11.713], [-3.441, -6.84, -11.659], [-6.198, -2.687, -11.651], [-2.002, -2.997, -11.601], [-7.642, -6.514, -11.621], [-5.702, 2.866, -11.441], [-7.775, 3.916, -11.399], [-5.787, -9.45, -9.75], [-3.845, -0.07, -9.769], [-5.816, -4.047, -9.667], [-3.807, -5.484, -9.666], [-9.662, -4.221, -9.613], [-7.654, 0.156, -9.607], [-5.674, 1.43, -9.559], [-0.101, -0.063, -9.542], [-7.682, -5.475, -9.518], [-1.951, -4.044, -9.506], [-9.632, -2.713, -7.779], [-7.68, -1.361, -7.78], [-5.787, -8.207, -7.719], [-3.84, -1.313, -7.73], [-5.74, -2.709, -7.727], [-3.884, -6.815, -7.723], [-5.745, 2.745, -7.63], [-7.722, 4.058, -7.619], [-1.959, -2.7, -7.614], [-7.665, -6.814, -7.619], [-5.756, -4.059, -5.782], [-5.783, 1.349, -5.751], [-1.939, -4.109, -5.749], [-5.769, -9.528, -5.771], [-9.609, -4.049, -5.804], [-3.853, 0.007, -5.776], [-7.681, -5.41, -5.75], [0.012, 0.016, -5.745], [-3.863, -5.46, -5.782], [-7.701, -0.027, -5.804], [-3.846, -1.36, -3.846], [-7.693, -6.8, -3.846], [-7.693, 4.08, -3.846], [-3.846, -6.8, -3.846], [-7.693, -1.36, -3.846], [-5.77, -8.159, -3.846], [-5.77, -2.72, -3.846], [-9.616, -2.72, -3.846], [-1.923, -2.72, -3.846], [-5.77, 2.72, -3.846], [-5.77, -9.519, -1.923], [-5.77, -4.08, -1.923], [-9.616, -4.08, -1.923], [-1.923, -4.08, -1.923], [-5.77, 1.36, -1.923], [-3.846, -5.44, -1.923], [-3.846, 0.0, -1.923], [-7.693, 0.0, -1.923], [0.0, 0.0, -1.923], [-7.693, -5.44, -1.923], [-3.846, -6.8, 0.0], [-3.846, -1.36, 0.0], [-7.693, -1.36, 0.0], [-7.693, 4.08, 0.0], [-7.693, -6.8, 0.0], [-1.923, -2.72, 0.0], [-5.77, -8.159, 0.0], [-5.77, 2.72, 0.0], [-9.616, -2.72, 0.0], [-5.77, -2.72, 0.0], [-1.923, -4.08, 1.923], [-5.77, -9.519, 1.923], [-5.77, 1.36, 1.923], [-9.616, -4.08, 1.923], [-5.77, -4.08, 1.923], [0.0, 0.0, 1.923], [-3.846, -5.44, 1.923], [-7.693, -5.44, 1.923], [-7.693, 0.0, 1.923], [-3.846, 0.0, 1.923], [-7.693, 4.08, 3.846], [-3.846, -6.8, 3.846], [-7.693, -6.8, 3.846], [-7.693, -1.36, 3.846], [-3.846, -1.36, 3.846], [-9.616, -2.72, 3.846], [-1.923, -2.72, 3.846], [-5.77, -2.72, 3.846], [-5.77, 2.72, 3.846], [-5.77, -8.159, 3.846], [-9.633, -4.082, 5.77], [-1.917, -4.077, 5.797], [-5.772, -4.072, 5.783], [-5.767, 1.346, 5.753], [-5.766, -9.508, 5.784], [-7.69, -0.007, 5.791], [-0.014, -0.015, 5.782], [-3.83, -0.011, 5.786], [-7.705, -5.421, 5.724], [-3.846, -5.43, 5.775], [-7.717, -6.778, 7.616], [-9.615, -2.699, 7.678], [-5.784, -8.109, 7.693], [-3.824, -1.39, 7.712], [-5.79, 2.698, 7.668], [-7.713, 4.066, 7.718], [-3.83, -6.777, 7.705], [-5.756, -2.716, 7.722], [-7.694, -1.362, 7.734], [-1.911, -2.786, 7.785], [-7.675, -5.351, 9.468], [-3.874, -10.766, 9.553], [-5.827, 1.261, 9.55], [-1.989, 1.406, 9.605], [-3.853, -0.029, 9.63], [-9.632, -3.997, 9.626], [-5.686, -4.071, 9.652], [-3.837, -5.513, 9.702], [-7.704, -0.165, 9.783], [-1.879, -4.083, 9.829], [-5.911, 2.889, 11.217], [-7.773, -6.836, 11.222], [-7.568, 4.438, 11.585], [-6.038, -8.338, 11.67], [-3.764, -1.226, 11.685], [-4.054, -6.867, 11.696], [-1.76, -2.466, 11.722], [-7.591, -1.723, 11.734], [-9.77, -2.809, 11.724], [-5.464, -2.966, 11.761], [-7.937, -5.331, 12.74], [-10.028, -4.856, 12.951], [-3.604, 0.84, 12.981], [-4.154, -4.86, 13.0], [-5.837, 1.603, 13.088], [-7.53, -0.004, 13.285], [-1.866, -4.19, 13.303], [-6.378, 2.71, 15.023], [-1.32, -0.872, 15.183], [-9.688, -1.745, 15.165], [-4.566, -5.333, 15.172], [-7.105, -3.543, 15.188], [-10.008, -4.907, 15.249], [-3.77, 0.939, 15.245], [-4.231, -2.207, 15.296], [-4.862, -8.576, 15.334], [-6.877, -0.432, 15.401], [-7.388, -6.771, 15.397], [-1.691, -3.974, 15.504], [-7.21, 4.404, 16.825], [-10.674, -3.182, 16.869], [-4.837, -0.482, 16.89], [-8.127, -4.988, 16.853], [-4.742, 2.548, 16.846], [-5.351, -3.774, 16.864], [-7.338, 1.455, 16.893], [-2.86, -5.683, 16.881], [-8.002, -2.083, 16.885], [-5.481, -6.809, 16.91], [-2.068, 0.667, 16.903], [-2.425, -2.142, 16.931], [-4.058, -10.231, 18.585], [-6.64, -8.381, 18.567], [-3.165, -0.661, 18.786], [-3.464, -3.85, 18.604], [-3.763, -7.039, 18.785], [-9.193, -6.585, 18.604], [-5.687, 1.15, 18.762], [-6.04, -2.034, 18.57], [-6.337, -5.206, 18.726], [-8.245, 2.971, 18.724], [-8.577, -0.199, 18.531], [-8.913, -3.41, 18.78], [-1.975, 0.921, 20.348], [-4.506, 2.752, 20.375], [-5.088, -0.664, 20.38], [-5.227, -3.593, 20.39], [-5.703, -6.954, 20.382], [-7.09, 4.538, 20.403], [-7.62, 1.192, 20.377], [-7.778, -1.778, 20.355], [-8.202, -5.178, 20.389], [-2.455, -2.466, 20.389], [-2.587, -5.404, 20.37], [-10.819, -3.416, 20.386], [-1.313, -0.826, 22.006], [-3.891, 0.958, 21.997], [-4.217, -2.2, 22.188], [-4.513, -5.382, 21.996], [-4.848, -8.546, 22.187], [-6.441, 2.762, 22.022], [-6.802, -0.396, 22.206], [-7.106, -3.54, 22.038], [-7.4, -6.74, 22.234], [-1.639, -4.022, 22.213], [-9.666, -1.755, 22.028], [-9.959, -4.926, 22.203], [-2.147, 0.74, 23.826], [-4.719, 2.484, 23.839], [-4.893, -0.411, 23.843], [-5.337, -3.851, 23.82], [-5.461, -6.769, 23.843], [-7.291, 4.371, 23.824], [-7.415, 1.363, 23.869], [-7.938, -1.988, 23.868], [-8.061, -4.948, 23.855], [-2.3, -2.207, 23.818], [-2.812, -5.638, 23.837], [-10.64, -3.171, 23.875], [-4.115, -10.211, 25.446], [-6.652, -8.376, 25.482], [-3.12, -0.666, 25.583], [-3.443, -3.815, 25.424], [-3.761, -7.03, 25.692], [-9.237, -6.578, 25.459], [-5.701, 1.122, 25.68], [-5.955, -2.078, 25.414], [-6.308, -5.222, 25.618], [-8.297, 3.003, 25.554], [-8.577, -0.207, 25.58], [-8.917, -3.451, 25.634]]}}], "notes_on_the_results": {"notes": ["at electron barriers under 0.11 eV the Fermi level is inside r²SCAN's own conduction band, whose electrons may hold the barrier up", "the search could add or remove atoms at the chemical potentials given, as if from a reservoir, and the interface energy includes what that gained; had the two crystals been their only source, with pure elements left over, the same cells would give 1.86 J/m², or less if those elements reacted in turn"]}, "run_times": ["structure search with the learned potential PET-MAD, 3 runs (214 to 262 atoms): 1,072 to 1,464 s each on 16 vCPUs (AMD EPYC).", "r²SCAN relaxation in our DFT code (262 atoms): 715 s on 60 vCPUs (Intel Xeon).", "r²SCAN single point in our DFT code (262 atoms): 983 s on 60 vCPUs (Intel Xeon).", "r²SCAN relaxation in our DFT code (251 atoms): 1,126 s on 16 vCPUs (Intel Xeon).", "r²SCAN single point in our DFT code (251 atoms): 418 s on 16 vCPUs (Intel Xeon)."]}